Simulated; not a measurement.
{"formula": "Cs5BiMo4O16", "space_group": "C2/c", "property": "point defect", "of": {"defect": "O vacancy", "site": ["O", "8f", 0.0027, 0.0753, 0.5799]}, "method": {"name": "r²SCAN supercell at one k-point, searched from several starting structures in PBEsol, corrected for its size, and set against HSE06's band edges", "program": "VASP 6.6.1, with our DFT code for the band edges and the permittivity, and pydefect 0.10.1 for the correction", "known_error": "Seven anion vacancies' levels were 0.6 eV from measured ones on average; formation energies were 0.5 eV off for Schottky and Frenkel pairs, nearly all in halides, and a like calculation of neutral oxygen vacancies was 0.8 eV off."}, "notes": ["The remaining notes are on the crystal's structure and ground state.", "With spin–orbit coupling a gap in r²SCAN is usually too narrow, so it needn't be nearer the real one than the gap without."], "caution": "Some of these results are doubtful; see the notes after them.", "values": {"host_band_gap_eV": 4.87, "stable_charges": [2, 1, 0], "further_charges_may_be_stable": true, "transition_levels": [{"charges": "+2/+1", "above_valence_band_eV": 3.03, "below_conduction_band_eV": 1.84}, {"charges": "+1/0", "above_valence_band_eV": 3.48, "below_conduction_band_eV": 1.39}], "formation_energy_with_fermi_level_at_valence_band_top_eV": {"+2": -4.33, "+1": -1.3, "0": 2.18}, "formation_energy_with_fermi_level_in_mid_gap_eV": 0.54, "growth_for_these_energies": {"favours_the_defect": "most", "chemical_potentials_from_elements_at_0_K_eV": {"O": -2.48}, "in_equilibrium_with": ["elemental Bi", "solid Cs₂MoO₄ from the Materials Project", "solid MoO₂ from the Materials Project"]}, "opposite_growth": {"chemical_potentials_from_elements_at_0_K_eV": {"O": -1.1}, "in_equilibrium_with": ["O₂ gas at 1000 K and 1 bar"], "adds_to_formation_energy_eV": 1.38}, "unpaired_electrons": {"+2": 0, "+1": 1, "0": 0}, "capture_of_a_carrier": {"charge_before": 1, "captures": "hole", "zero_phonon_line_eV": 3.03, "relaxation_energy_eV": 1.08, "mean_phonon_energy_meV": 68, "huang_rhys_factor": null, "classical_barrier_to_nonradiative_capture_eV": 0.88, "emission_peak_if_radiative_eV": 1.95, "emission_width_at_300_K_eV": 0.69}}, "structure": {"cell": {"a": 8.393, "b": 25.449, "c": 10.475, "beta": 109.98}, "sites": [["Cs", "4e", 0, 0.0606, 0.25], ["Cs", "8f", 0.1106, 0.4405, 0.9434], ["Cs", "8f", 0.121, 0.1879, 0.948], ["Bi", "4e", 0, 0.3043, 0.25], ["Mo", "8f", 0.2094, 0.3122, 0.6386], ["Mo", "8f", 0.2247, 0.0725, 0.6468], ["O", "8f", 0.0027, 0.0753, 0.5799], ["O", "8f", 0.0268, 0.31, 0.4829], ["O", "8f", 0.1084, 0.1792, 0.4024], ["O", "8f", 0.1918, 0.363, 0.7453], ["O", "8f", 0.1893, 0.3658, 0.2648], ["O", "8f", 0.1996, 0.4388, 0.4862], ["O", "8f", 0.2119, 0.4809, 0.2419], ["O", "8f", 0.2284, 0.2511, 0.727]], "relaxed_in": "r²SCAN", "starting_structure": "a calculated one from the Materials Project"}, "ground_state": {"method": "r²SCAN", "program": "our DFT code", "energy_above_hull_meV_per_atom": 0, "magnetic_order": "none"}, "notes_on_the_results": {"notes": ["Charges from +2 to 0 were calculated, in a supercell of 104 atoms whose images lie 11.0 Å apart. There, at one mean-value k-point, away from Γ, VASP relaxed nine defect structures with PBEsol, and then, with r²SCAN, the best at each charge that the defect held. A relaxation stops, often at its first step in the second functional, once it is predicted to gain under 4 meV more in the first or 8 meV in the second, and that gain is counted. One that runs out of steps may have up to 50 meV left. The size correction (after Kumagai and Oba) uses a static permittivity of 7.6 to 14.1 by axis. Of three sites it is on the one that is lowest at a charge of +2, by 0.07 and 0.21 eV in PBEsol. Its other charges were started only there, and on another site its levels may differ. Of the eight sites that O has, only three were calculated.", "Aligned by the mean electrostatic potential, HSE06's valence-band top lies 0.55 eV below r²SCAN's, and its conduction-band bottom 0.30 eV above r²SCAN's, whose gap is 4.03 eV with the supercell's settings. These values leave out spin–orbit coupling, which narrows the ground state's gap by 0.45 eV. Unless it is said below, a deep level stays put while those edges move, so its depth changes by that edge's shift.", "At a charge of +2, one O atom nearby moves 2.8 Å, into the empty site (so that the vacancy is then on that atom's site), and then has 1 Mo at 1.72 Å. At a charge of +1, with one unpaired electron and 77% of the atoms' spin on one Mo, one O atom nearby moves 2.9 Å, into the empty site (so that the vacancy is then on that atom's site), and then has 1 Mo at 1.74 Å. At a charge of 0, one O atom nearby moves 3.1 Å, into the empty site (so that the vacancy is then on that atom's site), and then has 1 Mo at 1.75 Å.", "At a charge of +1 the defect can capture a hole from the valence-band top, which frees 3.03 eV. The atoms then move, by 5.7 amu^½ Å in mass-weighted distance, and give 1.08 eV to phonons, so the emission peaks at 1.95 eV. Of that relaxation, 0.28 eV is the correction for the cell's size, mostly for the ions' polarisation beyond it. The motion and its forces are only those within the cell. By the forces that set off that motion, the phonons' mean energy is 68 meV, and so the Huang–Rhys factor is 16. That makes the band 0.64 eV wide at half its height in the cold, and 0.69 eV at 300 K. The two states' parabolas cross 0.88 eV up, which is the classical barrier to capture without light. Any error in HSE06's gap passes into these energies. Stiff modes rule the phonons' mean energy, and far softer ones the atoms' motion, so that Huang–Rhys factor can't be trusted. The hole is taken from its band's edge, though by this method it first traps itself in this crystal, by 0.84 eV, which would lower the zero-phonon line by as much. In our tests in GaN, this method's emission peaks were 0.15 to 0.9 eV too low.", "No run was made at a negative charge, since the search stops where PBEsol shows no level of the defect's own for more electrons, so such a state isn't ruled out.", "O₂ is taken as no richer than at 1000 K and 1 bar, and all else is at 0 K. With the Fermi level less than 2.17 eV above the valence-band top its energy is below zero, so it would form until it had pushed the Fermi level back.", "At a charge of +2, +1 and 0 the vacancy has moved from the site that is named to a neighbouring one, which may be of another kind. Only the nearest neighbours are listed, so longer bonds may be left out. In such a compound of Bi and Mo, HSE06's gap may be too wide as well as too narrow, and the levels' depths err with it. The edges' error also passes into the formation energies of charged states, and of those with a shallow or localised carrier.", "The remaining notes are on the crystal's structure and ground state.", "The ground state's band edges weren't searched for again with spin–orbit coupling, so its gap with that may be too wide.", "Without spin–orbit coupling, a wide gap in r²SCAN of an oxide of Bi is typically within about 10% of the measured edge of absorption."]}, "run_times": {"this_property": ["Our DFT code, r²SCAN single point (52 atoms, 10 k-points): 12 s on 16 vCPUs (AMD EPYC).", "Our DFT code, HSE06 single point with band energies (52 atoms, 6 k-points, bands at 1 k-point): 6.3 min on 32 vCPUs (Intel Xeon).", "Our DFT code, r²SCAN single point with band energies (52 atoms, 20 k-points, bands at 4 k-points): 53 s on 16 vCPUs (Intel Xeon).", "Our DFT code, r²SCAN DFPT Γ-point phonons, permittivity and Born charges with their ground state (52 atoms, 10 k-points, further k-points of its own for the field's response): 4.5 min on 16 vCPUs (AMD EPYC).", "pydefect, finite-size charge corrections, 11 runs: 2 to 3 s each on 4 vCPUs, summing to 28 s.", "Its runs, timed or not, include those on the perfect crystal, and any on an element, but not those behind its hull of competing phases."]}}